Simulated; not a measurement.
{"formula": "LaY2Cu2Ga2", "space_group": "R-3m", "property": "plasma frequency and Fermi velocity", "method": {"name": "r²SCAN", "program": "The DFT code and BoltzTraP2 26.3.1", "known_error": "In our tests on 28 metals, its plasma frequencies missed the measured ones by 13% in the median and were mostly too high, most of all in the magnets Fe and FeSn, at 1.7 and 2.6 times the measured."}, "notes": ["BoltzTraP2 interpolated the bands from 144 irreducible k-points. The sums over the Fermi surface are at 300 K, without spin–orbit coupling. The plasma frequency is Drude's, unscreened. All electrons are taken to have one mean free path λ, which isn't calculated. Correlations that make electrons heavier are left out."], "values": {"plasma_frequency_eV": 2.2, "rms_fermi_velocity_1e5_m_per_s": 3.28, "resistivity_times_mean_free_path_1e-16_ohm_m2": 35.1, "lowest_plasma_frequency_eV": 2.1, "highest_plasma_frequency_eV": 2.25, "resistivity_times_mean_free_path_along_best_axis_1e-16_ohm_m2": 32.9, "resistivity_times_mean_free_path_along_worst_axis_1e-16_ohm_m2": 40.6}, "structure": {"cell": {"a": 4.417, "c": 28.221}, "sites": [["La", "3a", 0, 0, 0], ["Y", "6c", 0, 0, 0.1254], ["Cu", "6c", 0, 0, 0.407], ["Ga", "6c", 0, 0, 0.2572]], "relaxed_in": "r²SCAN", "starting_structure": "a calculated one from the Alexandria database"}, "ground_state": {"method": "r²SCAN", "program": "dft", "energy_above_hull_meV_per_atom": 72, "magnetic_order": "none"}, "notes_on_the_results": {"notes": ["The plasma frequency is 2.25 eV in the ab plane and 2.10 along c, with a root mean square of 2.20. On their own k-mesh, these sums have 0.39 states per eV and atom at the Fermi level.", "The resistivity times λ is 32.9 × 10⁻¹⁶ Ω m² in the ab plane and 40.6 along c, with a harmonic mean of 35.1."]}, "run_times": {"this_property": ["r²SCAN single point with band energies, 2 runs (7 atoms, 338 k-points): 9 s (bands at 66 k-points) and 12 s (bands at 144 k-points) on 4 vCPUs (AMD EPYC).", "r²SCAN single point with band energies (7 atoms, 338 k-points, bands at 320 k-points): 13 s on 16 vCPUs (Intel Xeon).", "BoltzTraP2, band interpolation and Boltzmann transport, 2 runs (7 atoms, 6 bands): 3 s (66 irreducible k-points) and 3 s (144 irreducible k-points) on 4 vCPUs (AMD EPYC).", "Together these used 5.3 vCPU-minutes."]}}